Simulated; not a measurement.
{"formula": "SrZn2", "space_group": "P6_3/mmc", "property": "pair of antisites", "of": {"defect": "Sr and Zn on each other's sites", "charge": 0}, "method": {"name": "r²SCAN supercell, relaxed in a fixed cell", "program": "dft", "known_error": "It wasn't checked against measurement; in our tests larger cells changed it by up to 0.52 eV, and may change it by more where the two atoms aren't neighbours or leave their sites."}, "notes": ["An element's sites are numbered in the order in which the structure lists them."], "values": {"energy_to_exchange_two_nearby_atoms_eV": null}, "structure": {"cell": {"a": 5.877, "c": 8.92}, "sites": [["Sr", "4f", "1/3", "2/3", 0.0512], ["Zn", "2a", 0, 0, 0], ["Zn", "6h", 0.8471, 0.6942, 0.25]], "relaxed_in": "r²SCAN", "starting_structure": "a calculated one from the Open Quantum Materials Database"}, "ground_state": {"method": "r²SCAN", "program": "dft", "energy_above_hull_meV_per_atom": 48, "magnetic_order": "none"}, "notes_on_the_results": {"notes": ["Its energy isn't settled. Of the 23 atoms over 5.1 Å away, it moves 1 by more than the 0.5 Å that is allowed. The largest such move is Sr's 1.19 Å, so the supercell may be too small for it, or the crystal unstable. In a supercell of 48 atoms that repeats every 10.7 Å, the calculation gave 0.47 eV for the exchange of Sr–Zn1 (3.42 Å). The swap is set against the supercell relaxed without it, which lies 0.06 eV under the undistorted crystal. A lone swap's energy in this crystal may be very different, so nothing here counts as a value. A learned potential (PET-OMat) gave DFT its first guess.", "The remaining notes are on the crystal's structure and ground state.", "The crystal lies 48 meV per atom above another structure of this formula, a measured one (COD 2310343) in space group Imma."]}, "run_times": {"this_property": ["The learned potential PET-OMat, relaxations of a supercell with an antisite pair (48 atoms, 3 defect positions): 47 s on 16 vCPUs (Intel Xeon).", "r²SCAN relaxation in a fixed cell, 6 runs (48 atoms, 16 k-points): from 42 s (7 steps) to 99 s (10 steps) on 16 vCPUs (AMD EPYC), summing to 7.3 min.", "r²SCAN single point, 3 runs: from 15 s (12 atoms, 756 k-points) to 6.1 min (48 atoms, 189 k-points) on 16 vCPUs (AMD EPYC), summing to 11 min.", "r²SCAN single point (12 atoms, 64 k-points): 11 s on 4 vCPUs (AMD EPYC).", "Together these used 5.2 vCPU-hours.", "Its runs, timed or not, include those on the perfect crystal."]}}